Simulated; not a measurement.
{"formula": "Pd", "space_group": "Fm-3m", "property": "dilute substitutional solute", "of": {"solute": "Si"}, "method": {"name": "r²SCAN supercell, relaxed in a fixed cell and corrected for its strain", "program": "dft", "known_error": "In pure non-magnetic metals, plain r²SCAN missed 22 measured heats of solution by 0.13 eV on average and up to 0.5, 32 changes of volume by 0.6 Å³ and up to 3.8, with transition metals' the worst, and 18 bindings with a vacancy by 0.07 eV and up to 0.2, and all three heats at saturation were 0.3 to 0.7 eV too high; no magnet was checked in this functional."}, "notes": ["One atom of Si took the place of one of Pd in a ferromagnetic supercell of 48 atoms that repeats every 9.6 Å, and the atoms were relaxed in the fixed cell.", "No site between the atoms was calculated. Each relaxation kept its starting symmetry, so a lower form with less would have been missed. Zero-point motion and the entropy of vibrations are left out."], "caution": "The crystal's structure or ground state is in some doubt; see the notes after the results.", "values": {"replaces": "Pd", "heat_of_solution_from_its_element_eV": -1.72, "heat_of_solution_at_saturation_eV": 0.77, "change_of_volume_Å3_per_solute_atom": -3.9}, "structure": {"cell": {"a": 3.912}, "sites": [["Pd", "4a", 0, 0, 0]], "relaxed_in": "r²SCAN", "starting_structure": "a measured one from the Crystallography Open Database"}, "ground_state": {"method": "r²SCAN", "program": "dft", "energy_above_hull_meV_per_atom": 0, "magnetic_order": "ferromagnetic"}, "notes_on_the_results": {"notes": ["Its heat of solution is −1.72 eV, counted from Si (space group Fd-3m), so dissolving it gives off heat. At saturation the heat is 0.77 eV, with a chemical potential, counted from the element at 0 K, of −2.48 eV for Si, in equilibrium with solid Pd₉Si₂ from the Materials Project. The higher that is, the less dissolves.", "Relaxing moves the nearest atoms: 12 Pd by 0.06 Å inwards on average. By the cell's stress and the host's bulk modulus, each atom of Si would shrink the crystal by 3.9 Å³, or 26% of a mean atom's volume. The Si has next to no moment. It changes the crystal's net moment by −3.52 μB.", "The remaining notes are on the crystal's structure and ground state.", "Learned potentials relaxed some other structures of this formula and put them higher, and DFT didn't calculate them, so one may still be lower.", "DFT often gives a metal weak moments that the real one lacks, so this one's may not be real."]}, "run_times": {"this_property": ["Choice of a supercell: 4 s on 16 vCPUs (AMD EPYC).", "r²SCAN single point, 3 runs (1 atom, 10,368 k-points, spin-polarised): 42 to 52 s each on 4 vCPUs (AMD EPYC), summing to 2.3 min.", "r²SCAN single point (48 atoms, 6×6×6 k-mesh, spin-polarised): 5.5 min on 16 vCPUs (AMD EPYC).", "r²SCAN relaxation in a fixed cell, 2 runs (48 atoms, 3×3×3 k-mesh, spin-polarised, 4 steps): 64 to 94 s each on 16 vCPUs (AMD EPYC).", "Together these used 2.3 vCPU-hours.", "Its runs, timed or not, include those on the perfect crystal, but not any shared ones behind its elements' energies and its competing phases."]}}